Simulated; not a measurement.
{"material": "amorphous SiO₂/largely crystalline HfO₂ with an oxide layer of 75% Rb and 25% Mg", "family": "dipole layers between amorphous silica and largely crystalline hafnia", "design": {"dopant": "Rb", "codopant": "Mg", "share": 25}, "added_cations_1e14_per_cm2": {"Mg": 1.81, "Rb": 5.44}, "method": "Learned potentials made this structure. NEP89 quenched the two films, and PET-MAD relaxed them, and then, with every mass set to 25 u, melted the middle of the stack at 5000 K, held it at 3200 K for 4.5 ps, cooled it to 1400 K in 9 ps and then to 100 K, and relaxed it. r²SCAN at 500 eV (PAW, Γ point, dipole correction) then relaxed it for up to 12 steps, towards 0.12 eV/Å. Atoms tagged 0 stayed where the potentials put them, and those tagged 2 moved as one body. The undoped stacks' and crystalline oxides' values were calculated beforehand in the DFT code, with the same PAW files. A threshold shift is the vacuum step of a blank, which is the same stack with a layer of HfO₂, less this stack's.", "check_against_measurements": "This method missed its check: for six elements, differences between mean shifts were 0.32 V off, where 0.25 was allowed and predicting no change gives 0.44. That supports a large change's direction, and not its size. The other quantities are unchecked. No measured shift was compared for Rb.", "limits": "There is no silicon channel, gate metal or fixed charge, and the layer was put at the interface by hand. The potentials have no explicit long-range electrostatics. PET-MAD's energies favour large dipoles more than r²SCAN's do, so it probably exaggerates differences between layers. The slab's free faces can set its gap. The melt's height is fixed by an assumed volume for each oxide, which the added thickness mostly repeats.", "note": "This is one small glass. Its step scatters from glass to glass by 0.6 to 1.2 V, depending on the layer, so only the mean of many is a prediction. A state's shares are as the DFT code divides it among the atoms, and another division would give other shares.", "zero_of_the_shifts": "The blank only adds HfO₂ to HfO₂, which should shift nothing, yet its vacuum step lies 0.26 ± 0.05 V from that of the stack with no layer, for an unknown cause. So the zero of these shifts is unsure by about that much, and those from the blank were mostly more negative than the measured ones.", "threshold_shift_of_all_cells_V": {"mean": -1.719, "standard_error": 0.12, "cells": 122, "mean_from_the_stack_with_no_layer": -1.463}, "r2SCAN": {"vacuum_step_hafnia_less_silica_eV": -2.21, "slab_gap_eV": 2.769, "highest_filled_state_shares": {"O": 0.94, "Si": 0.05, "Hf": 0.0, "Mg": 0.0, "Rb": 0.01}, "lowest_empty_state_shares": {"O": 0.39, "Si": 0.0, "Hf": 0.61, "Mg": 0.0, "Rb": 0.0}, "threshold_shift_V": 0.352, "largest_force_left_eV_per_angstrom": 0.083, "dopants": {"Mg": {"effective_coordination_number": 3.89, "oxygen_bond_angstrom": 2.002, "share_of_its_oxygens_on_Si": 0.33, "share_of_its_oxygens_on_Hf": 0.67}, "Rb": {"effective_coordination_number": 6.03, "oxygen_bond_angstrom": 2.92, "share_of_its_oxygens_on_Si": 0.59, "share_of_its_oxygens_on_Hf": 0.44}}, "Si_O_Si_bridges": 45, "oxygens_on_one_Si": 6, "O_O_bonds": 0}, "structure_from_the_learned_potentials": {"cell_angstrom": [10.5, 10.5, 29.0], "elements": "O O Si O Si O O O O O Si Si O O O O O O O Si O O Si O O O O O Si O O O O Si O Si O Si O O Si O O O Si O O O Si O Si Si Si Si Si O O O O O O O O O Si Si Si Si O Si O Si Hf O O O Hf Hf O O O O O O Hf Hf O O O O O O O O O O O O O O O Hf Hf O O Hf Hf O O Hf Hf O O O Hf O O Hf Hf Hf O Hf O O O O O Hf O O Hf Hf O Hf O O O O Hf Hf O O Hf Hf Mg Rb O O O Rb O Rb O Rb Mg Rb Rb", "tags": "0001001101111000001110110011010100000101011001001011111111001111100000001122122121212221211112212222221121111222212211221121211222112111121211121111111111111", "positions_angstrom": [[3.497, 2.172, 6.252], [4.709, 10.22, 8.58], [0.591, 2.062, 8.614], [7.317, 2.475, 8.89], [2.102, 1.363, 6.263], [1.678, 7.81, 5.155], [0.647, 2.043, 10.264], [2.416, 4.966, 13.001], [9.574, 1.588, 8.271], [8.36, 0.753, 10.614], [7.243, 3.935, 9.454], [9.554, 5.004, 11.002], [6.289, 4.09, 10.728], [1.025, 2.388, 5.597], [9.637, 4.157, 6.346], [4.038, 8.484, 5.807], [7.383, 0.137, 8.222], [5.687, 0.768, 6.412], [4.91, 7.793, 10.742], [3.785, 5.043, 12.1], [10.39, 6.123, 10.197], [10.448, 8.305, 8.888], [4.348, 1.028, 9.558], [8.774, 4.208, 9.855], [1.365, 6.654, 7.535], [8.922, 6.267, 7.966], [8.44, 7.686, 10.466], [2.349, 7.784, 9.804], [2.509, 8.99, 5.913], [7.816, 10.349, 13.1], [2.26, 10.498, 5.387], [2.995, 0.808, 10.303], [4.19, 7.248, 8.183], [8.236, 1.189, 9.09], [9.948, 6.637, 5.62], [6.011, 10.142, 7.554], [7.526, 5.428, 5.926], [3.832, 7.064, 9.789], [5.747, 3.474, 6.327], [4.536, 8.753, 13.262], [4.978, 2.168, 6.867], [9.464, 7.63, 13.206], [0.097, 4.094, 11.755], [4.911, 2.234, 8.51], [9.001, 5.64, 6.474], [6.85, 7.588, 12.604], [5.216, 6.1, 6.287], [1.629, 1.094, 7.811], [0.352, 2.508, 11.792], [0.963, 3.523, 7.974], [5.232, 7.686, 12.361], [9.441, 7.098, 9.296], [5.788, 2.807, 11.561], [1.546, 3.891, 13.919], [8.349, 7.268, 12.107], [3.59, 5.585, 10.544], [4.747, 6.14, 12.815], [1.495, 2.506, 12.964], [6.573, 4.87, 8.38], [2.074, 9.091, 7.465], [7.051, 2.361, 12.502], [5.411, 1.44, 10.812], [9.647, 1.715, 12.491], [4.498, 3.542, 12.306], [8.138, 1.076, 12.23], [6.244, 4.941, 6.773], [4.938, 7.596, 6.815], [1.471, 7.997, 8.461], [6.199, 8.6, 7.087], [1.042, 6.544, 5.936], [1.518, 5.007, 5.652], [0.704, 3.779, 6.372], [9.794, 9.19, 19.629], [2.264, 4.533, 17.911], [6.429, 6.52, 22.03], [9.929, 3.997, 21.84], [6.668, 3.845, 19.773], [8.179, 5.404, 22.322], [8.175, 9.284, 23.776], [8.862, 2.479, 17.033], [6.429, 3.995, 21.838], [6.67, 5.092, 18.249], [2.929, 6.519, 22.032], [6.441, 7.574, 17.922], [4.678, 5.405, 22.322], [1.177, 0.157, 22.308], [8.182, 6.845, 23.842], [8.286, 5.208, 20.173], [9.928, 1.276, 22.022], [3.383, 9.978, 17.856], [3.528, 2.474, 18.498], [8.412, 2.643, 19.837], [6.544, 10.323, 17.955], [4.676, 9.285, 23.78], [4.679, 6.844, 23.845], [4.532, 5.37, 16.673], [6.426, 9.248, 21.827], [4.677, 4.031, 23.791], [9.929, 6.522, 22.02], [4.677, 1.589, 23.837], [9.929, 9.251, 21.825], [6.43, 7.994, 23.413], [4.92, 6.331, 18.443], [4.685, 10.443, 20.091], [2.929, 9.245, 21.826], [8.277, 6.429, 18.214], [9.998, 3.872, 19.78], [4.718, 1.93, 16.273], [2.891, 7.262, 18.463], [1.178, 5.405, 22.321], [9.929, 7.992, 23.407], [1.179, 4.031, 23.793], [1.178, 1.588, 23.839], [10.203, 7.536, 18.514], [2.929, 7.994, 23.413], [2.928, 1.272, 22.021], [8.125, 7.903, 19.756], [4.784, 0.921, 17.998], [9.929, 2.738, 23.42], [6.428, 2.738, 23.418], [2.46, 3.384, 15.165], [2.607, 3.732, 19.764], [8.177, 4.031, 23.795], [1.056, 6.746, 16.031], [2.927, 3.995, 21.837], [4.666, 4.881, 19.986], [1.173, 5.216, 20.202], [4.677, 0.156, 22.306], [1.174, 6.844, 23.842], [6.428, 1.272, 22.024], [8.088, 1.249, 18.354], [3.664, 3.606, 16.68], [8.178, 1.589, 23.841], [3.126, 9.052, 19.602], [1.009, 2.583, 19.748], [9.973, 4.937, 18.069], [1.237, 9.793, 20.007], [1.177, 9.284, 23.779], [1.171, 6.308, 17.87], [8.178, 0.158, 22.307], [9.501, 10.336, 18.058], [4.838, 7.837, 19.924], [6.478, 9.031, 19.61], [2.928, 2.738, 23.416], [9.509, 4.163, 16.291], [7.545, 9.042, 15.277], [8.467, 5.607, 12.034], [0.151, 4.459, 14.568], [8.093, 10.442, 20.196], [3.47, 7.889, 15.5], [6.191, 2.24, 18.765], [3.876, 0.826, 13.238], [8.629, 6.08, 16.192], [1.119, 1.124, 17.206], [10.086, 6.482, 14.752], [0.855, 9.65, 11.438], [6.703, 4.757, 14.361]]}, "structure_after_r2SCAN": {"cell_angstrom": [10.5, 10.5, 29.0], "elements": "O O Si O Si O O O O O Si Si O O O O O O O Si O O Si O O O O O Si O O O O Si O Si O Si O O Si O O O Si O O O Si O Si Si Si Si Si O O O O O O O O O Si Si Si Si O Si O Si Hf O O O Hf Hf O O O O O O Hf Hf O O O O O O O O O O O O O O O Hf Hf O O Hf Hf O O Hf Hf O O O Hf O O Hf Hf Hf O Hf O O O O O Hf O O Hf Hf O Hf O O O O Hf Hf O O Hf Hf Mg Rb O O O Rb O Rb O Rb Mg Rb Rb", "tags": "0001001101111000001110110011010100000101011001001011111111001111100000001122122121212221211112212222221121111222212211221121211222112111121211121111111111111", "positions_angstrom": [[3.497, 2.172, 6.252], [4.709, 10.22, 8.58], [0.591, 2.062, 8.614], [7.323, 2.479, 8.883], [2.102, 1.363, 6.263], [1.678, 7.81, 5.155], [0.687, 1.962, 10.238], [2.555, 4.962, 12.875], [9.574, 1.588, 8.271], [8.407, 0.768, 10.613], [7.309, 3.947, 9.424], [9.672, 4.975, 10.92], [6.425, 4.097, 10.748], [1.025, 2.388, 5.597], [9.637, 4.157, 6.346], [4.038, 8.484, 5.807], [7.383, 0.137, 8.222], [5.687, 0.768, 6.412], [5.019, 7.77, 10.652], [3.93, 5.045, 12.008], [10.463, 6.125, 10.128], [10.448, 8.305, 8.888], [4.383, 1.029, 9.563], [8.856, 4.187, 9.791], [1.365, 6.654, 7.535], [8.922, 6.267, 7.966], [8.463, 7.648, 10.42], [2.374, 7.784, 9.804], [2.509, 8.99, 5.913], [8.002, 10.337, 13.096], [2.26, 10.498, 5.387], [3.062, 0.804, 10.356], [4.19, 7.248, 8.183], [8.236, 1.189, 9.09], [9.948, 6.637, 5.62], [6.011, 10.142, 7.554], [7.526, 5.428, 5.926], [3.865, 7.071, 9.764], [5.747, 3.474, 6.327], [4.713, 8.796, 13.105], [4.978, 2.168, 6.867], [9.657, 7.625, 13.059], [0.252, 4.081, 11.632], [4.911, 2.234, 8.51], [9.001, 5.64, 6.474], [6.988, 7.532, 12.566], [5.216, 6.1, 6.287], [1.629, 1.094, 7.811], [0.445, 2.492, 11.738], [0.963, 3.523, 7.974], [5.384, 7.68, 12.253], [9.468, 7.086, 9.262], [5.893, 2.793, 11.532], [1.788, 3.822, 13.767], [8.482, 7.234, 12.039], [3.682, 5.572, 10.469], [4.868, 6.153, 12.732], [1.647, 2.447, 12.836], [6.573, 4.87, 8.38], [2.074, 9.091, 7.465], [7.12, 2.324, 12.5], [5.498, 1.443, 10.773], [9.719, 1.784, 12.486], [4.614, 3.548, 12.264], [8.238, 1.084, 12.229], [6.244, 4.941, 6.773], [4.938, 7.596, 6.815], [1.471, 7.997, 8.461], [6.199, 8.6, 7.087], [1.042, 6.544, 5.936], [1.518, 5.007, 5.652], [0.704, 3.779, 6.372], [10.292, 9.076, 19.235], [2.794, 4.453, 17.573], [6.937, 6.377, 21.626], [10.437, 3.854, 21.436], [7.158, 3.701, 19.373], [8.687, 5.262, 21.918], [8.683, 9.141, 23.372], [9.296, 2.326, 16.649], [6.937, 3.853, 21.434], [7.143, 4.965, 17.874], [3.437, 6.376, 21.628], [6.896, 7.45, 17.589], [5.186, 5.263, 21.918], [1.685, 0.014, 21.904], [8.69, 6.702, 23.438], [8.784, 5.071, 19.779], [10.436, 1.134, 21.618], [3.853, 9.868, 17.448], [4.027, 2.351, 18.106], [8.898, 2.506, 19.435], [7.009, 10.194, 17.554], [5.184, 9.142, 23.376], [5.187, 6.701, 23.441], [5.002, 5.261, 16.301], [6.934, 9.105, 21.422], [5.185, 3.888, 23.387], [10.437, 6.379, 21.616], [5.185, 1.446, 23.433], [10.437, 9.108, 21.42], [6.938, 7.852, 23.009], [5.382, 6.202, 18.095], [5.183, 10.313, 19.683], [3.437, 9.103, 21.422], [8.742, 6.32, 17.911], [10.492, 3.716, 19.384], [5.152, 1.818, 15.858], [3.351, 7.151, 18.102], [1.686, 5.262, 21.917], [10.437, 7.85, 23.003], [1.687, 3.888, 23.389], [1.686, 1.446, 23.435], [10.692, 7.391, 18.207], [3.437, 7.851, 23.009], [3.436, 1.129, 21.617], [8.603, 7.802, 19.396], [5.26, 0.806, 17.571], [10.437, 2.595, 23.016], [6.936, 2.595, 23.014], [2.761, 3.281, 14.949], [3.094, 3.587, 19.378], [8.685, 3.888, 23.39], [1.461, 6.691, 15.7], [3.435, 3.852, 21.433], [5.164, 4.745, 19.614], [1.656, 5.064, 19.814], [5.185, 0.013, 21.902], [1.682, 6.701, 23.438], [6.936, 1.129, 21.62], [8.56, 1.099, 17.963], [4.125, 3.502, 16.318], [8.686, 1.446, 23.437], [3.604, 8.94, 19.198], [1.501, 2.439, 19.31], [10.456, 4.803, 17.69], [1.733, 9.692, 19.629], [1.685, 9.141, 23.375], [1.627, 6.178, 17.508], [8.686, 0.016, 21.903], [9.986, 10.192, 17.654], [5.305, 7.709, 19.56], [6.941, 8.911, 19.224], [3.436, 2.595, 23.012], [9.809, 4.056, 15.98], [7.754, 8.85, 15.1], [8.621, 5.572, 11.994], [0.41, 4.392, 14.386], [8.584, 10.32, 19.797], [3.865, 7.799, 15.295], [6.668, 2.11, 18.359], [4.012, 0.801, 13.17], [9.009, 6.01, 15.908], [1.542, 0.986, 16.66], [10.421, 6.427, 14.506], [0.896, 9.655, 11.413], [6.97, 4.772, 14.184]]}, "run_times": ["melt and quench of 2 cells with the learned potential PET-MAD, 64 runs (157 atoms): 2,213 to 6,063 s each on 4 vCPUs (AMD EPYC, Intel Xeon).", "r²SCAN relaxation, 122 runs (157 atoms): 121 to 1,077 s each on 16 vCPUs (AMD EPYC, Intel Xeon).", "HSE06 single point, 4 runs (157 atoms): 434 to 821 s each on 16 vCPUs (AMD EPYC, Intel Xeon)."]}